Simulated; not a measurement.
{"formula": "Rb3Pd2O6", "space_group": "R-3", "property": "electric field gradients and quadrupole couplings", "method": {"name": "r²SCAN", "program": "dft", "known_error": "In our tests on 74 crystals, none a known magnet or with a U, 83 quadrupole couplings lay typically 10% from the measured ones, but small ones can be far off, and in four salts with nearly degenerate d orbitals Fe's Mössbauer splittings were mostly 1.6 to 3 times too large."}, "notes": ["The gradients are for atoms at rest. Vzz is the tensor's principal value of largest size. A coupling is the size of eQVzz/h, for the isotope's tabulated quadrupole moment Q (Stone, IAEA, INDC(NDS)-0833, 2021). A site's number counts its element's sites in the structure's order.", "The gradients are those of the magnetic state, whose order, uneven filling of the orbitals or slight distortion can give a site a gradient or an asymmetry that the structure's symmetry forbids. Where it makes a site's atoms differ, the largest is given. An NQR line leaves out the hyperfine field of that order, which would split it.", "The remaining notes are on the crystal's structure and ground state.", "Without a U, r²SCAN can turn an insulating oxide or halide with moments into a metal.", "r²SCAN can give a metal moments that are too large, or that the real one lacks, and can choose the wrong order."], "caution": "Some of these results are doubtful; see the notes after them.", "structure": {"cell": {"a": 11.207, "c": 10.803}, "sites": [["Rb", "18f", 0.0246, 0.3947, 0.3419], ["Pd", "3a", 0, 0, 0], ["Pd", "3b", 0, 0, 0.5], ["Pd", "6c", 0, 0, 0.2498], ["O", "18f", 0.0194, 0.1405, 0.3755], ["O", "18f", 0.0269, 0.1431, 0.8749]], "relaxed_in": "r²SCAN", "starting_structure": "a guess, made by putting other elements into another crystal's structure, and relaxing or resizing it with learned potentials"}, "values": {"sites": {"Rb": {"Vzz_1e21_V_per_m2": -6.15, "asymmetry": 0.95, "Vzz_axis": "at 20° to its shortest bond (to O)", "isotope": "87Rb", "quadrupole_coupling_size_MHz": 19.8, "highest_NQR_line_MHz": 11.3}, "Pd1": {"Vzz_1e21_V_per_m2": null}, "Pd2": {"Vzz_1e21_V_per_m2": null}, "Pd3": {"Vzz_1e21_V_per_m2": null}, "O1": {"Vzz_1e21_V_per_m2": -11.1, "asymmetry": 0.22, "isotope": "17O", "quadrupole_coupling_size_MHz": 6.86, "highest_NQR_line_MHz": 2.04}, "O2": {"Vzz_1e21_V_per_m2": -11.3, "asymmetry": 0.18, "isotope": "17O", "quadrupole_coupling_size_MHz": 7.01, "highest_NQR_line_MHz": 2.09}}}, "ground_state": {"method": "r²SCAN", "program": "dft", "energy_above_hull_meV_per_atom": 0, "magnetic_order": "ferromagnetic", "kind_of_order_is_decided_in_this_method": false}, "notes_on_the_results": {"notes": ["In 10²¹ V/m², Vzz comes out as −3.0 (asymmetry 0.00) at Pd1, −3.63 (asymmetry 0.00) at Pd2 and −3.07 (asymmetry 0.00) at Pd3. That isn't given as a value, since it's what is left of large parts that cancel, on which our codes have disagreed.", "At O1 and O2, a coarser mesh of k-points may change the gradient by up to a quarter, or by 0.04 × 10²¹ V/m² where it is small.", "Where the asymmetry is near 1, Vzz's sign and axis say little.", "The remaining notes are on the crystal's structure and ground state.", "The magnetic order is undecided, since the lowest states are too close to rank with confidence.", "The Pd ions lie on a symmetry axis and, by a rough count from the net moment, may have their d level partly filled, and no run started from a Jahn–Teller distortion that alternates from ion to ion. So r²SCAN could have missed a gap that needs such a distortion, or an order of the orbitals or charges.", "The ground state's Fermi level lies about 0.2 eV below a gap of about 1.9 eV, with 2 holes between them for every 22 atoms."]}, "run_times": {"this_property": ["r²SCAN single point with electric field gradients, 2 runs (22 atoms, spin-polarised): 34 s (250 k-points) and 83 s (540 k-points) on 16 vCPUs (AMD EPYC)."]}}